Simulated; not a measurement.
{"formula": "Ta2Fe3Ru", "space_group": "P6_3/mmc", "property": "magnetic ground state among collinear orders", "method": {"name": "r²SCAN", "program": "dft", "known_error": "On metals of V to Ni other than oxides and halides in our tests, it told rightly whether a magnet has a net moment or is an antiferromagnet in 82 of 96, made strong magnets' net moments 14% too large on average, and gave moments to 13 of 22 that have no magnetic order. Its competing phases and elements may have used any of our builds. Put on one zero, their energies agreed within 0.13 meV per atom in nine of ten, but about one magnetic run in fifty ended in another state."}, "notes": ["The moments are spins alone, and a site's is that within a sphere whose radius is about 0.4 of its atom's shortest bond.", "The values with spin–orbit coupling rest on a further run, with no atom moved and the spins started along c. All the others leave it out.", "r²SCAN puts the magnetic metals Cr, Fe and Co too low in energy beside many of their compounds, so one that has been made can seem unstable, most of all where that element is among its competing phases.", "Plain r²SCAN's moments in the antiferromagnetic metals that we tested were about right where the measured ones are large, but 1 to 2 μB too high where those are about 2 μB or less. Plain r²SCAN also gives moments, small or large, to many metals that have no magnetic order."], "caution": "Some of these results are doubtful; see the notes after them.", "structure": {"cell": {"a": 4.875, "c": 8.124}, "sites": [["Ta", "4f", "1/3", "2/3", 0.06], ["Fe", "6h", 0.8276, 0.6552, 0.25], ["Ru", "2a", 0, 0, 0]], "relaxed_in": "r²SCAN", "starting_structure": "a calculated one from the Alexandria database"}, "values": {"magnetic_order": "antiferromagnetic", "kind_of_order_is_decided_in_this_method": true, "net_moment_μB_per_formula_unit": 0.0, "site_moments_μB": {"Fe": [2.52, -2.52]}, "with_spin_orbit": {"sizes_of_spin_moments_μB": {"Fe": 2.5}}, "without_it_on_the_same_k_points": {"sizes_of_spin_moments_μB": {"Fe": 2.51}}, "list_of_orders": [{"order": "the ground state's order (spins opposed in none of the Fe–Fe pairs at 2.37 Å, none at 2.50 Å and all at 4.33 Å)", "energy_meV_per_magnetic_atom": -53}, {"order": "spins opposed in none of the Fe–Fe pairs at 2.37 Å, none at 2.50 Å and half at 4.33 Å", "energy_meV_per_magnetic_atom": -30}, {"order": "spins opposed in none of the Fe–Fe pairs at 2.37 Å, 2/3 at 2.50 Å and 2/3 at 4.33 Å", "energy_meV_per_magnetic_atom": -29}, {"order": "spins opposed in none of the Fe–Fe pairs at 2.37 Å, 2/3 at 2.50 Å and 1/3 at 4.33 Å", "energy_meV_per_magnetic_atom": -2.9}, {"order": "parallel spins", "energy_meV_per_magnetic_atom": 0}]}, "ground_state": {"method": "r²SCAN", "program": "dft", "energy_above_hull_meV_per_atom": 55}, "notes_on_the_results": {"notes": ["By their coarse meshes of k-points, the list's energies can be several meV off.", "Spins are parallel out to 4.22 Å, and opposed in all of the Fe–Fe pairs at 4.31 Å and in none at 4.88 Å. The spins form alternating (001) layers, 4.1 Å apart.", "This is the lowest state found from 14 collinear starts. The list's distances and energies, per Fe, are from rougher runs with fewer k-points, on the structure relaxed from parallel spins. With the two compared states relaxed and with the full k-points, this state lies 55 meV per Fe below parallel spins. The list leaves out further states, from +35 up."]}}